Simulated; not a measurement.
{"formula": "YSc2Cu4Si4", "space_group": "Immm", "property": "Bader charges", "method": {"name": "r²SCAN, with Bader's analysis of the density", "program": "our DFT code", "known_error": "In our tests on over 100 crystals, our DFT code's and VASP's mean charges of an element differed by 0.01 e in the median, and by about 0.3 e at most, in perchlorates, where our DFT code's match a calculation with all the electrons."}, "notes": ["Sites are numbered by element in the order of the structure's list, and are given only where an element's atoms differ by 0.05 e or more.", "A Bader charge is not an oxidation state: in a salt it's usually smaller, and in an alloy it also counts how the atoms share the space.", "Our own script averages the atoms' charges, and gives any maximum of the density on a bond between two like atoms of a non-metal or metalloid to those atoms.", "Electrons between the atoms, as in an electride, count as an atom's unless the density has a maximum there."], "values": {"mean_charges_e": {"Y": 1.64, "Sc": 1.57, "Cu": -0.36, "Si": -0.84}, "charges_of_unlike_sites_e": {"Si1": -1.09, "Si2": -0.58}, "mean_basin_volumes_Å3": {"Y": 14.8, "Sc": 10.8, "Cu": 14.2, "Si": 19.2}}, "structure": {"cell": {"a": 3.963, "b": 6.52, "c": 13.171}, "sites": [["Y", "2a", 0, 0, 0], ["Sc", "4j", 0.5, 0, 0.3734], ["Cu", "8l", 0, 0.3067, 0.3278], ["Si", "4h", 0, 0.1804, 0.5], ["Si", "4i", 0, 0, 0.2209]], "relaxed_in": "r²SCAN", "starting_structure": "a calculated one from the Open Quantum Materials Database"}, "ground_state": {"method": "r²SCAN", "program": "our DFT code", "energy_above_hull_meV_per_atom": 0, "magnetic_order": "none"}, "run_times": {"this_property": ["Our DFT code, r²SCAN single point with Bader charges (11 atoms, 540 k-points): 40 s on 4 vCPUs (AMD EPYC)."]}}